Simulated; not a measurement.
{"formula": "BeSiAsP", "space_group": "Cc", "property": "surface energy and band edges", "of": {"face": "(0 0 1)", "terminations": ["half a plane of BeSi, with AsP at 1.30 Å beneath it as cut", "half a plane of BeSi, with AsP at 1.30 Å beneath it as cut"]}, "method": {"name": "r²SCAN on a slab, with HSE06 for the band edges that are marked so", "program": "dft", "known_error": "In our tests on ten faces, ionisation energies were on average 0.4 eV off in HSE06 and 0.8 in r²SCAN, and up to 1.1 and 1.7 too low (MgO), and seven faces' affinities 0.3 and 0.4 eV off on average, and up to 0.9 and 1.2; the surface energy is untested."}, "notes": ["The band edges are the crystal's own, and leave out the face's states in the gap, which either side may hold.", "The cut leaves half of one plane on each side, and a face that ends in a whole plane can have very different values.", "The cut breaks 3.7 Be–As (2.25 to 2.26 Å), 3.7 Be–P (2.18 Å), 3.7 Si–As (2.35 Å) and 3.7 Si–P (2.26 Å) bonds per nm², for the two new faces together.", "The slab's two sides end in the same planes, but their atoms may lie differently, so its energy and stress are their means, and any pair of numbers has one for each.", "The slab is bare and stoichiometric. A learned potential (PET-OMat) chose its cut and starting positions, from which r²SCAN relaxed it, with its middle held. A reconstruction may have been missed.", "The remaining notes are on the crystal's structure and ground state.", "The gap in r²SCAN is typically 20 to 30% too narrow, by our tests."], "caution": "Some of these results are doubtful; see the notes after them.", "values": {"mean_surface_energy_J_per_m2": 1.45, "ionisation_energy_eV": [5.0, 5.03], "electron_affinity_eV": [3.66, 3.68], "ionisation_energy_hse06_eV": [5.19, 5.19], "electron_affinity_hse06_eV": [3.48, 3.49], "empty_surface_states_below_conduction_bottom_eV": 0.74, "mean_tensile_surface_stress_averaged_over_directions_N_per_m": 1.6, "outer_atoms_move_out_from_slab_middle_A": [{"Si": -0.63, "Be": -0.63}, {"Si": -0.62, "Be": -0.63}]}, "structure": {"cell": {"a": 7.39, "b": 7.39, "c": 6.372, "beta": 125.22}, "sites": [["Be", "4a", 0, 0.133, 0], ["Si", "4a", 0.0134, 0.3807, 0.4999], ["As", "4a", 0.1241, 0.1164, 0.7501], ["P", "4a", 0.1392, 0.3685, 0.2499]], "relaxed_in": "r²SCAN", "starting_structure": "a calculated one from the Open Quantum Materials Database", "slab": {"atoms": 64, "thickness_A": 20.8, "surface_cell": {"a": 5.23, "b": 10.45, "gamma": 90.0}}}, "ground_state": {"method": "r²SCAN", "program": "dft", "energy_above_hull_meV_per_atom": 4, "magnetic_order": "none"}, "notes_on_the_results": {"notes": ["Relaxing forms new Be–Si bonds of 2.20 Å.", "It moves Si atoms by up to 1.3 Å, so the values are of a face that has rearranged, and may no longer end as it was cut.", "Another cut of this face gives 1.39 J/m², as the mean of its two sides.", "Another cut of this face, which the learned potential puts about as low or lower, wasn't calculated to the end or failed a check."]}, "run_times": {"this_property": ["The learned potential PET-OMat, first guess at the structure, which DFT may not use (8 atoms): 8 s on 4 vCPUs (AMD EPYC).", "The learned potential PET-OMat, screening and relaxations of candidate slabs, 3 runs (at most 128 atoms): from 40 s (1 face) to 4.5 min (14 faces) on 16 vCPUs, summing to 6.4 min.", "r²SCAN relaxation in a fixed cell, 16 runs (cell with vacuum): from 13 s (24 atoms, 9 k-points, 6 steps) to 3.6 min (80 atoms, 28 k-points, 5 steps) on 16 vCPUs (AMD EPYC), summing to 15 min.", "r²SCAN single point, 10 runs: from 9 s (8 atoms, 80 k-points) to 35 s (24 atoms, 16 k-points, cell with vacuum) on 4 vCPUs (AMD EPYC), summing to 3.0 min.", "r²SCAN single point, 34 runs: from 10 s (16 atoms, 72 k-points) to 4.5 min (80 atoms, 55 k-points, cell with vacuum) on 16 vCPUs (AMD EPYC), summing to 34 min.", "r²SCAN single point with band energies, 5 runs (cell with vacuum): from 51 s (40 atoms, 16 k-points, bands at 20 k-points) to 3.8 min (80 atoms, 15 k-points, bands at 17 k-points) on 16 vCPUs (AMD EPYC), summing to 8.7 min.", "r²SCAN single point with band energies, 2 runs (8 atoms, bands at 1 k-point): 7 s (60 k-points) and 9 s (5×5×5 k-mesh) on 4 vCPUs (AMD EPYC).", "HSE06 single point with band energies, 2 runs (8 atoms, 5×5×5 k-mesh): 16 s (bands at 2 k-points) and 34 s (bands at 1 k-point) on 16 vCPUs (AMD EPYC).", "HSE06 single point, 7 runs (cell with vacuum): from 72 s (24 atoms, 4 k-points) to 28 min (48 atoms, 8 k-points) on 16 vCPUs (AMD EPYC), summing to 82 min.", "Together these used 39 vCPU-hours.", "These runs were for 8 cuts of its faces together."]}}